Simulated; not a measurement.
{"formula": "MgHg4S5", "space_group": "I-4m2", "property": "Pockels effect", "method": {"name": "r²SCAN perturbation theory for χ⁽²⁾, the Raman tensors and the Born charges, and r²SCAN+rVV10 finite displacements for the vibrations at Γ, in a clamped cell at 0 K and at low optical frequency", "program": "The DFT code, with our own scripts for combining those by Veithen, Gonze and Ghosez's formula", "known_error": "The error of these figures isn't known, since our tests against measurement counted no such run."}, "notes": ["The values leave out spin–orbit coupling."], "caution": "Some of these results are doubtful; see the notes after them.", "structure": {"cell": {"a": 4.144, "c": 29.047}, "sites": [["Mg", "2a", 0, 0, 0], ["Hg", "4e", 0, 0, 0.1988], ["Hg", "4e", 0, 0, 0.4037], ["S", "2c", 0, 0.5, 0.25], ["S", "4f", 0, 0.5, 0.0448], ["S", "4f", 0, 0.5, 0.6476]], "relaxed_in": "r²SCAN+rVV10", "starting_structure": "a calculated one, made by putting other elements into a structure from the Materials Project or the Crystallography Open Database and relaxing it with the learned potential PET-OMat"}, "values": {"largest_r_pm_per_V": null, "largest_n3r_pm_per_V": null, "largest_n3r_over_the_permittivity_along_the_field_pm_per_V": null}, "ground_state": {"method": "r²SCAN+rVV10", "program": "dft", "energy_above_hull_meV_per_atom": 50, "magnetic_order": "none"}, "notes_on_the_results": {"notes": ["This run failed a check, so its figures are only in these notes, as calculated, and aren't given as values. In r²SCAN+rVV10 the least direct gap is only 0.37 eV, under our limit of 0.7 eV, below which a response of third order depends strongly on the gap, and may not be converged.", "The electrons' response keeps r²SCAN's own gap, which is about 0.4 eV on its k-mesh, though a mesh can miss the band edges. The cell is clamped, as above its acoustic resonances, so the part that a piezoelectric strain adds is left out.", "r in pm/V, with its electrons' and its ions' parts in brackets, and x, y and z along a, b and c: r₅₁ = +11.7 (+4.60, +7.05), r₁₃ = +9.07 (+4.06, +5.01), and symmetry gives the rest.", "The largest coefficient for any polarisation of the light and direction of the field is 12.6 pm/V, for light polarised at θ = 50° from z and φ = 0° from x, and a field at θ = 65° from z and φ = 0° from x. The clamped permittivity along that field is 17.7.", "Of that coefficient, taken as positive, the electrons give +5.11 pm/V and the ions +7.53. The ions' largest parts come from the vibrations at 67 cm⁻¹ (+3.89 pm/V, with its kinetic energy 50% on S, 40% on Mg and 10% on Hg) and 182 cm⁻¹ (+2.61 pm/V, with 88% on S and 10% on Hg).", "The electrons' refractive index n at low frequency is 2.944 for light polarised across c and 2.764 along it. A field E changes the refractive index n by −n³rE/2.", "The product n³r reaches 299 pm/V, for about the same light and field as r.", "The ratio of n³r to the clamped permittivity along the field reaches 17.7 pm/V, for light polarised at θ = 60° from z and φ = 0° from x, and a field at θ = 43° from z and φ = 0° from x. There n is 2.896, the clamped permittivity is 16.3, and r is 11.8 pm/V, of which the electrons give +4.94 pm/V and the ions +6.90. The ions' largest parts come from the vibrations at 67 cm⁻¹ (+2.56 pm/V, with its kinetic energy 50% on S, 40% on Mg and 10% on Hg) and 155 cm⁻¹ (+1.72 pm/V, with 62% on S, 21% on Hg and 17% on Mg).", "The remaining notes are on the crystal's structure and ground state.", "In r²SCAN+rVV10, a gap as narrow as this crystal's is often half the real one, or less."]}, "run_times": {"this_property": ["r²SCAN DFPT Raman tensors and χ⁽²⁾ with their ground state (10 atoms, 49 k-points, 200-point k-mesh for the density and further k-points of its own for the field's response): 5.5 min on 16 vCPUs (AMD EPYC).", "r²SCAN+rVV10 finite-difference Γ-point phonons with their ground state (10 atoms, 243 k-points): 2.6 min on 16 vCPUs (AMD EPYC).", "r²SCAN DFPT permittivity and Born charges with their ground state (10 atoms, 243 k-points, further k-points of its own for the field's response): 5 s on one H100 GPU.", "Together these used 2.2 vCPU-hours and 5 s of an H100."]}}